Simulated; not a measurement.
{"formula": "GaSnF5", "space_group": "C2/c", "property": "Seebeck coefficient against doping and temperature", "of": {"carriers": "holes"}, "method": {"name": "Boltzmann equation at a constant relaxation time, on r²SCAN's bands with spin–orbit coupling", "program": "The DFT code and BoltzTraP2 26.3.1", "known_error": "In our only tests with gaps over 1 eV in r²SCAN, on three oxides and TiCoSb, whose gaps reach 2.2 eV, it fell short of all 14 measured coefficients, typically by a third."}, "notes": ["BoltzTraP2 interpolated the bands from 381 k-points that symmetry leaves distinct, and misses further points near the edges by about 1 meV.", "Each mass is that of one parabolic band with as many holes and the same conductivity or Seebeck coefficient.", "While one sign of carrier conducts, the coefficient depends on how the relaxation time changes with energy, and not on its length. The second set of values has scattering in proportion to the density of states, which in doped crystals missed measurements by more, nearly always falling short, and sometimes had the wrong sign.", "Doping only moves the Fermi level in the static crystal's bands, which is crude at 10²¹ per cm³. Phonon drag and polarons are left out, and whether the crystal can be so doped or so heated isn't calculated.", "The remaining notes are on the crystal's structure and ground state.", "The gap of a halide in r²SCAN is typically 25 to 35% too narrow, by our tests."], "caution": "Some of these results are doubtful; see the notes after them.", "structure": {"cell": {"a": 7.309, "b": 7.459, "c": 7.27, "beta": 98.74}, "sites": [["Ga", "4a", 0, 0, 0], ["Sn", "4e", 0, 0.547, 0.25], ["F", "4e", 0, 0.0852, 0.25], ["F", "8f", 0.082, 0.2308, 0.5953], ["F", "8f", 0.2461, 0.0678, 0.0111]], "relaxed_in": "r²SCAN", "starting_structure": "a calculated one from the Alexandria database"}, "values": {"net_doping_per_cm3": [1e+18, 1e+19, 1e+20, 1e+21], "seebeck_coefficient_microvolt_per_K": {"300 K": [771, 573, 374, 171], "600 K": [808, 610, 411, 210], "900 K": [828, 630, 431, 230]}, "seebeck_coefficient_with_scattering_by_density_of_states_microvolt_per_K": {"300 K": [788, 590, 391, 190], "600 K": [832, 634, 435, 234], "900 K": [851, 653, 454, 253]}, "seebeck_coefficient_by_axis_microvolt_per_K": {"best conducting": {"300 K": [773, 574, 376, 173], "600 K": [809, 611, 412, 210], "900 K": [825, 627, 428, 226]}, "second": {"300 K": [751, 552, 353, 146], "600 K": [790, 592, 393, 193], "900 K": [848, 650, 452, 260]}, "third": {"300 K": [750, 552, 352, 145], "600 K": [817, 619, 421, 229], "900 K": [903, 705, 507, 317]}}, "conductivity_over_relaxation_time_1e18_per_ohm_m_s": {"300 K": [0.0061, 0.061, 0.61, 6.0], "600 K": [0.0055, 0.055, 0.55, 5.4], "900 K": [0.0051, 0.051, 0.51, 4.9]}, "conductivity_over_relaxation_time_by_axis_1e18_per_ohm_m_s": {"best conducting": {"300 K": [0.017, 0.17, 1.7, 17], "600 K": [0.016, 0.16, 1.5, 15], "900 K": [0.014, 0.14, 1.4, 14]}, "second": {"300 K": [0.001, 0.01, 0.1, 0.94], "600 K": [0.00077, 0.0077, 0.076, 0.71], "900 K": [0.0007, 0.007, 0.07, 0.67]}, "third": {"300 K": [0.00044, 0.0044, 0.044, 0.4], "600 K": [0.00035, 0.0035, 0.035, 0.33], "900 K": [0.00039, 0.0039, 0.039, 0.4]}}, "fermi_level_below_the_valence_band_top_eV": {"300 K": [-0.19, -0.13, -0.07, 0.0], "600 K": [-0.4, -0.28, -0.16, -0.03], "900 K": [-0.63, -0.45, -0.27, -0.08]}, "conductivity_mass_in_electron_masses": {"300 K": [4.6, 4.6, 4.6, 4.7], "600 K": [5.1, 5.1, 5.1, 5.2], "900 K": [5.5, 5.5, 5.6, 5.7]}, "seebeck_mass_in_electron_masses": {"300 K": [8.6, 8.6, 8.5, 7.4], "600 K": [5.7, 5.7, 5.7, 5.2], "900 K": [4.5, 4.5, 4.4, 4.1]}, "highest_power_factor_over_relaxation_time_1e10_W_per_m_K2_s": {"300 K": 18, "600 K": 24, "900 K": 26}, "doping_at_that_power_factor_per_cm3": {"300 K": 9e+20, "600 K": 1e+21, "900 K": 1e+21}, "seebeck_coefficient_at_that_power_factor_microvolt_per_K": {"300 K": 182, "600 K": 210, "900 K": 230}, "gap_of_these_bands_eV": 4.21}, "ground_state": {"method": "r²SCAN", "program": "dft", "energy_above_hull_meV_per_atom": 20, "magnetic_order": "none"}, "notes_on_the_results": {"notes": ["The bands have a gap of 4.21 eV, against a gap of 4.24 eV without spin–orbit coupling.", "Within 0.3 eV of their top, the valence bands have maxima at the zone-boundary point k = (0.5, 0.5, 0) (one valley) and at the zone-boundary point k = (1, 0, −0.5) (one valley, 0.23 eV lower). Here k is in the reciprocal axes of the conventional cell. Valleys with a barrier of under 15 meV between them count as one.", "The values without an axis are for grains of all orientations side by side. In so low a symmetry the axes are the conductivity's principal ones, which are found anew at each doping and temperature. It can conduct under 5% as well along the second and along the third as it does at best, so the coefficient there is of little use.", "The highest power factor is sought among the dopings of 10¹⁷ to 10²¹ per cm³ that give the coefficient the carriers' own sign, and leave the Fermi level within 0.5 eV of the gap. At 600 and 900 K it is still rising at one of those limits.", "The remaining notes are on the crystal's structure and ground state.", "The crystal's relaxation moved far from the starting structure."]}, "run_times": {"this_property": ["r²SCAN+SOC single point with band energies, 3 runs (14 atoms, 50 k-points): from 10 s (bands at 60 k-points) to 83 s (bands at 271 k-points) on 16 vCPUs, summing to 2.0 min.", "BoltzTraP2, band interpolation and Boltzmann transport (14 atoms, 4 bands, 381 irreducible k-points): 4 s on 4 vCPUs (AMD EPYC).", "BoltzTraP2, band interpolation and search for valleys (14 atoms, 4 bands, 381 irreducible k-points): 3 s on 4 vCPUs (AMD EPYC).", "Together these used 33 vCPU-minutes."]}}